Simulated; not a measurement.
{"formula": "SrCu3O4", "space_group": "Pm-3n", "property": "relaxed structure and formation energy", "method": {"name": "r²SCAN+U (U = 3 eV on Cu)", "program": "dft", "known_error": "On oxides, oxysalts and halides of mono- and divalent Cu in our tests, each left out of the fit of its elements' energies, it missed measured formation enthalpies by 0.02 eV per atom on average. Its competing phases and elements may have used any of our builds. Put on one zero, their energies agreed within 0.13 meV per atom in nine of ten, but about one magnetic run in fifty ended in another state."}, "notes": ["A learned potential took the relaxation's first steps, and DFT finished it. No distortion of lower symmetry was looked for, except any that an order of spins or orbitals brings, so the crystal may be unstable against one.", "The hull is built from a list of measured and predicted phases of these elements, in the same method. Most of those were relaxed by a learned potential and then loosely by DFT, which in a few left the potential's cell as it was.", "The energies of the metals with a U, and of O₂, F₂ and Cl₂, each have a shift that is fitted to measured formation enthalpies.", "The formation energy is relative to fcc Sr (ferromagnetic in r²SCAN, unlike the real metal; the moments lower that metal by about 8 meV per Sr atom), Cu's fitted energy and O₂'s fitted energy.", "Its gap is called direct or indirect in the zone of the magnetic cell, which is twice as large as the crystal's primitive cell and folds its bands.", "In our tests on ten oxides and oxychlorides of divalent Cu, the gap in r²SCAN with a U missed measured ones by 0.4 eV on average, and was from 1.0 too narrow to 0.4 too wide.", "r²SCAN+U can choose the wrong magnetic order, or give one to a crystal that really has none."], "caution": "Some of these results are doubtful; see the notes after them.", "values": {"formation_energy_eV_per_atom": -1.335, "energy_above_hull_meV_per_atom": 68, "band_gap_eV": 0.76, "gap_is_direct": false, "least_direct_gap_eV": 1.13, "density_g_per_cm3": 6.2, "volume_Å3_per_atom": 11.45, "magnetic_order": "antiferromagnetic", "kind_of_order_is_decided_in_this_method": true, "net_moment_μB_per_formula_unit": 0.0, "dimensions_of_bonding": 3, "is_polar": false, "nearest_neighbours_Å": {"Cu–O": 2.01, "Sr–O": 2.46}, "neighbours": {"Sr": "8 O at 2.46 Å [SrO₈ cube]", "Cu": "4 O at 2.01 Å and 2 Cu at 2.84 Å [CuO₄ square]", "O": "3 Cu at 2.01 Å and 2 Sr at 2.46 Å"}, "shortest_distances_of_other_pairs_Å": {"Sr–Cu": 3.18}, "lowest_mixture_of_other_formulas": [{"formula": "CuO", "space_group": "C2/c", "share_of_atoms": 0.5, "formation_energy_eV_per_atom": -0.813, "structure_is_from": "the Materials Project"}, {"formula": "SrCuO2", "space_group": "Cmcm", "share_of_atoms": 0.5, "formation_energy_eV_per_atom": -1.993, "structure_is_from": "the Materials Project"}], "energy_above_that_mixture_meV_per_atom": 68}, "structure": {"cell": {"a": 5.68}, "sites": [["Sr", "2a", 0, 0, 0], ["Cu", "6c", 0.25, 0, 0.5], ["O", "8e", 0.25, 0.25, 0.25]], "relaxed_in": "r²SCAN+U (U = 3 eV on Cu)", "before_relaxation": {"source": "a calculated one from the Alexandria database", "space_group": "Pm-3n", "cell": {"a": 5.726}, "sites": [["Sr", "2a", 0, 0, 0], ["Cu", "6c", 0.25, 0, 0.5], ["O", "8e", 0.25, 0.25, 0.25]]}}, "notes_on_the_results": {"notes": ["Through its 8 O, Sr shares edges with 12 Cu, and corners with 8 Sr. Through its 4 O, Cu shares edges with 4 Sr, and corners with 8 Cu (Cu–O–Cu 120°).", "Another structure of this formula, one built by analogy in space group Cmmm, lies 44 meV per atom below the crystal. That structure has a formation energy of −1.379 eV per atom and 13.3 Å³ per atom, and is listed with 8 atoms in its primitive cell. On its own mesh of k-points, that structure's gap is 1.2 eV in r²SCAN+U (a full calculation may find another magnetic order, and a gap that differs by about 1 eV).", "In its magnetic order, a distortion shifts atoms by up to 0.02 Å, which is averaged out in the structure that is given.", "Occupations of the d shells' natural orbitals, out of 1 for each spin, with U = 3 eV on Cu: Cu, majority 1.00 × 3, 0.98 × 2 and minority 1.00 × 3, 0.97, 0.46.", "The electrons with a U may settle in several states, and this is the lowest that a search found in this cell."]}, "run_times": {"relaxation_and_ground_state": ["The learned potential PET-MAD, first guess at the structure, which DFT may not use (16 atoms): 11 s on 4 vCPUs (AMD EPYC).", "r²SCAN+U single point, 14 runs: from 7 s (16 atoms, 5×5×5 k-mesh, light settings) to 31 s (16 atoms, 5×5×5 k-mesh, spin-polarised, light settings) on 4 vCPUs, summing to 5.1 min.", "r²SCAN+U single point, 8 runs (32 atoms, spin-polarised): from 11 s (54 k-points, light settings) to 19 s (128 k-points) on 16 vCPUs (AMD EPYC), summing to 1.8 min.", "r²SCAN+U search for the lowest filling of the orbitals, 2 runs (spin-polarised, light settings): 33 s (32 atoms, 8 k-points) and 77 s (16 atoms, 3×3×3 k-mesh) on 4 vCPUs (Intel Xeon).", "r²SCAN+U relaxation, 2 runs (spin-polarised): 12 s (16 atoms, 256 k-points, 5 steps) and 18 s (32 atoms, 48 k-points, 4 steps) on 16 vCPUs (AMD EPYC).", "r²SCAN+U single point with band energies, 3 runs (32 atoms, 128 k-points, spin-polarised): from 37 s (bands at 31 k-points) to 59 s (bands at 69 k-points) on 16 vCPUs (AMD EPYC), summing to 2.6 min.", "Together these used 1.8 vCPU-hours."]}}